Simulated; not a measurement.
{"formula": "NbO2", "space_group": "I4_1/a", "property": "relaxed structure and ground state", "method": {"name": "LDA", "program": "dft", "in_general": "The crystal is relaxed with density functional theory in a plane-wave PAW code, using LDA, the local density approximation, with spin. DFT starts from a learned potential's guess (PET-MAD or PET-OMat) where that lies near the starting structure, and from the starting structure too where the guess goes far. A few collinear magnetic orders are tried wherever a moment survives, and the relaxation keeps the starting symmetry unless such an order lowers it. All this is at 0 K, for perfectly ordered crystals, without zero-point energy, spin–orbit coupling, a Hubbard U or long-range dispersion forces.", "caveats": ["Its PAW files were made for PBE, and in tests two programs' LDA formation energies typically differed by 0.01 eV per atom, and by 0.02 in oxides."]}, "structure": {"origin_choice": 2, "cell": {"a": 13.508, "c": 5.965}, "sites": [["Nb", "16f", 0.112, 0.1209, 0.4747], ["Nb", "16f", 0.124, 0.3812, 0.223], ["O", "16f", 0.014, 0.3717, -0.0227], ["O", "16f", 0.0295, 0.378, 0.5103], ["O", "16f", 0.1241, 0.0235, 0.7507], ["O", "16f", 0.1266, 0.0122, 0.2515]], "relaxed_in": "LDA", "starting_structure": "a measured one from the Crystallography Open Database", "before_relaxation": {"space_group": "I4_1/a", "origin_choice": 2, "cell": {"a": 13.7, "c": 5.987}, "sites": [["Nb", "16f", 0.118, 0.125, 0.483], ["Nb", "16f", 0.125, 0.383, 0.234], ["O", "16f", 0.014, 0.37, 0.001], ["O", "16f", 0.029, 0.375, 0.501], ["O", "16f", 0.124, 0.03, 0.743], ["O", "16f", 0.132, 0.016, 0.253]]}}, "values": {"volume_Å3_per_atom": 11.34, "density_g_per_cm3": 6.1, "formation_energy_eV_per_atom": -2.896, "band_gap_eV": 0.37, "least_direct_gap_eV": 0.47, "magnetic_order": "none"}, "measured": ["Measured at an unlisted temperature: a = 13.700 Å and c = 5.987 Å (Arkiv foer Kemi 19, 435, 1962; COD 1538349). The relaxed volume is 3.1% smaller. In the measured cell, the relaxed fractional coordinates put every atom within 0.15 Å of its measured place."], "notes_on_the_results": {"notes": ["Relaxed NbO₂: space group I4_1/a, 48 atoms in the primitive cell, 11.34 Å³ per atom, 6.10 g/cm³", "Neighbours: Nb1 has 6 O at 1.92 to 2.11 Å and 1 Nb at 2.68 Å [NbO₆ octahedron, angles 79 to 100°]. Nb2 has 6 O at 1.93 to 2.15 Å and 1 Nb at 2.68 Å [NbO₆ octahedron, uneven bonds, angles 77 to 98°]. O1 has 3 Nb (1 at 1.97, 1 at 1.98 and 1 at 2.09 Å). O2 has 3 Nb (1 at 1.92, 1 at 2.09 and 1 at 2.14 Å). O3 has 3 Nb (1 at 1.93, 1 at 2.11 and 1 at 2.15 Å). O4 has 3 Nb (1 at 1.99 and 2 at 2.04 Å).", "Formation energy: −2.896 eV per atom, from bcc Nb (space group Im-3m) and O₂ molecules.", "Magnetism: no moments. No lower state came from starting with parallel or opposed spins.", "Band gap (LDA): 0.37 eV, indirect, from a point near k = (0, 0, 0.5) to a point near k = (0.12, 0.12, 0.03). The least direct gap is 0.47 eV, at a point near k = (0, 0, 0.23). Here k is in the reciprocal axes of the conventional cell."]}, "run_times": {"this_calculation": ["The learned potential PET-MAD, first guess at the structure, which DFT may not use (48 atoms): 16 s on 4 vCPUs (Intel Xeon).", "LDA single point, 3 runs (48 atoms, 24 k-points): from 8 s (light settings) to 54 s (spin-polarised, light settings) on 4 vCPUs (AMD EPYC), summing to 1.7 min.", "LDA single point, 2 runs (48 atoms): 10 s (96 k-points) and 13 s (81 k-points) on 16 vCPUs.", "LDA relaxation (48 atoms, 45 k-points, 13 steps): 82 s on 16 vCPUs (AMD EPYC).", "LDA single point with band energies, 4 runs (48 atoms, 48 k-points): from 12 s (bands at 10 k-points) to 42 s (bands at 25 k-points) on 16 vCPUs, summing to 1.8 min.", "Together these used 65 vCPU-minutes."]}}